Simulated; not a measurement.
{"title": "Ligand's removal by a hydrogen atom, on α-cristobalite SiO₂(101) with 4.9 single silanols per nm²: first SiMe₂(NMe₂)₂ binds at O–H and loses NMe₂ as HNMe₂; and in this step an H atom takes the grafted group's Me, as CH₄", "sort": "ligand's removal by a hydrogen atom", "process": "Steps of this sort occur in a plasma's half-cycle of atomic layer deposition. These molecules and this surface are one of many combinations that were calculated for comparison, and need not be a working process.", "equation": "O–SiMe₂(NMe₂)* + H → O–SiMe(NMe₂)* + CH₄", "notation": "A star marks what is bound to the surface. The atoms before a grafted atom count the surface's hydrogens that its ligands have taken, and it may be bonded to more. Me is methyl and NMe₂ is dimethylamido.", "surface": "α-cristobalite SiO₂(101) with 4.9 single silanols per nm², carrying the product of O–H* + SiMe₂(NMe₂)₂ → O–SiMe₂(NMe₂)* + HNMe₂. Its Si atom is bonded to one O of the face's own", "molecules": ["SiMe₂(NMe₂)₂, bis(dimethylamino)dimethylsilane", "H, hydrogen atom", "CH₄, methane"], "series": [{"series": "on α-cristobalite SiO₂(101) with 4.9 single silanols per nm²: first a precursor of Si binds at O–H and loses NMe₂ as HNMe₂; and in this step an H atom takes the grafted group's Me, as CH₄", "what_changes": "the rest of the precursor", "here": "SiMe₂(NMe₂)₂"}, {"series": "on α-cristobalite SiO₂(101) with 4.9 single silanols per nm²: first SiMe₂(NMe₂)₂ binds at O–H and loses NMe₂ as HNMe₂; and in this step an H atom takes the grafted group's L, as HL", "what_changes": "which ligand L reacts", "here": "Me"}], "method": {"slab": "The slab was cut from the bulk crystal, with two sheets of tetrahedra. Its lowest layers are held at the bulk's places, and their cut bonds are capped with H. Its top was annealed with the learned potential PET-MAD-S 1.6, and r²SCAN+rVV10 then chose among several forms. The cell has r²SCAN+rVV10's own lattice constants. For this record DFT relaxed all but the 40 held atoms of the slab's 129 (Si₃₃C₄H₂₇NO₆₄), in a periodic cell of 12.86 by 12.86 Å at 99° (1.63 nm²) that is 25 Å high.", "dft": "Plane-wave PAW DFT in our DFT code, with a cutoff of 540 eV (around which the plane waves fade out), the Γ point alone, Gaussian smearing of 0.01 eV and a dipole correction. Each gas is one molecule in a box, at the same cutoff. Structures were converged on r²SCAN+rVV10's own forces, to 0.03 eV/Å unless a doubt says otherwise, by our optimiser, in which a learned potential only chooses the next point. Each energy is then a single point with a search for lower electronic states, magnetic ones included. The values in HSE06-D3(BJ), rev-vdW-DF2, RPBE and ωB97M-V are such single points on r²SCAN+rVV10's structures, and not those methods' own minima or saddles. RPBE has no dispersion term, so can put a state that dispersion binds, as it does a large adsorbed molecule, far too high.", "search": "Paths were searched with the potential PET-MAD (PET-MAD-S 1.6, learned from r²SCAN without spin), with D3(BJ) added. From 2 choices of reacting atoms it relaxed 194 poses with the bonds half made, tried to climb from 14 of them to saddles, and drove the bonds from 20 other starts, and found 12 paths, repeats included. One of the lowest paths was then tried in DFT. Each saddle has a negative curvature in DFT, and was followed down on both sides. A lower path, or another reaction altogether, may exist. Any barrier between the gas and the path's start wasn't searched for in DFT.", "clusters": "A value “on a cluster” is the slab's in ωB97M-V, plus the named method's less ωB97M-V's on C2H10NOSi, which is cut from each structure around the reacting atoms, with H on its 3 cut bonds. A gas is its own cluster. Those runs are our DFT code's, all-electron and scalar-relativistic, with the functionals in x2c-TZVPPall with added diffuse functions, and with no counterpoise correction. CCSD(T) is on restricted Hartree–Fock orbitals, with a frozen core and frozen natural orbitals, in x2c-TZVPPall, and MP2 adds the step to x2c-QZVPPall with diffuse functions, without extrapolating. Whatever the cluster leaves out, such as most of a molecule's binding by dispersion, stays the hybrid's. As a test of the cut, the change from r²SCAN+rVV10 to ωB97M-V in the barrier differs by 0.06 eV between cluster and slab, or 5% of that value.", "zero_point_terms": "They are harmonic, from the vibrations of 12 atoms at and around the reacting bonds, with all the others held. Each is for r²SCAN+rVV10's own states, and needn't suit a method whose value is between others.", "warnings": "The optimiser's points go through the program's interface for dynamics, which can warn of a trajectory's energy whenever the search jumps to an unrelated structure. A real change of electronic state at a given structure shows against its single point, and is then listed as a doubt."}, "known_errors": ["This sort of step hasn't been checked against measurements. Where 17 of our saddles' energies from the gas were set against experiments, mostly for small molecules on silicon and metals, r²SCAN+rVV10 was off by 0.38 eV on average (70% of their mean size), and too low in 16. On the same structures the error was 0.30 eV (55%) in rev-vdW-DF2, 0.28 eV (51%) in RPBE.", "In 97 random steps of this kind, searched with one potential, a second search with twice the tries found a path more than 0.1 eV lower, or one with no barrier, in 16, where barriers averaged 0.9 eV. Three slower ones hadn't ended, and neither search can find a mechanism that wasn't among its routes.", "On our structures, mostly of non-metals, VASP's single points repeated 133 of r²SCAN+rVV10's barriers to 0.008 eV on average (1% of their mean size), and 159 reaction energies to 0.012 eV (1%). A finer k-mesh moved such values by under 0.01 eV on average (under 1%), and by 0.17 eV at most.", "Energies are electronic ones, extrapolated to no smearing, with no zero-point, thermal or entropy terms and no spin–orbit coupling. They hold for this slab and coverage, and the slab's size wasn't varied for this case."], "reacting_bonds": {"site_and_mechanism": "at the ligand's C", "bonds_to_form": ["H130–C117"], "bonds_to_break": ["Si112–C117"]}, "outcome": "One saddle was found on the path.", "values": [{"quantity": "barrier", "definition": "The energy of the saddle less that of intermediate 1. That minimum lies above the reactants apart in ωB97M-V, so there the rise from the gas is larger.", "eV": {"r²SCAN+rVV10": 1.1, "CCSD(T) on a cluster": 1.38, "HSE06-D3(BJ)": 1.21, "rev-vdW-DF2": 0.96, "RPBE": 1.0, "ωB97M-V": 1.35}, "agreement": "The slab's 4 methods with dispersion span 0.39 eV, or 35% of r²SCAN+rVV10's value.", "zero_point_term_to_add_eV": {"r²SCAN+rVV10": 0.06}}, {"quantity": "saddle's energy from the gas", "definition": "The energy of the saddle less that of the reactants apart. It's negative where the saddle lies below the gas's level.", "eV": {"r²SCAN+rVV10": 1.05, "CCSD(T) on a cluster": 1.4, "HSE06-D3(BJ)": 1.19, "rev-vdW-DF2": 0.91, "RPBE": 1.05, "ωB97M-V": 1.39}, "agreement": "The slab's 4 methods with dispersion agree on the sign, and span 0.48 eV, or 46% of r²SCAN+rVV10's value. RPBE, without dispersion, has the same sign as r²SCAN+rVV10.", "zero_point_term_to_add_eV": {"r²SCAN+rVV10": 0.09}}, {"quantity": "reverse barrier", "definition": "The energy of the saddle less that of the path's end. In RPBE, another of the path's saddles or minima gives a larger value, which is the one given.", "eV": {"r²SCAN+rVV10": 1.88, "CCSD(T) on a cluster": 2.14, "HSE06-D3(BJ)": 1.97, "rev-vdW-DF2": 1.85, "RPBE": 1.89, "ωB97M-V": 2.06}, "agreement": "The slab's 4 methods with dispersion span 0.21 eV, or 11% of r²SCAN+rVV10's value.", "zero_point_term_to_add_eV": {"r²SCAN+rVV10": -0.14}}, {"quantity": "largest rise", "definition": "Each method's own largest rise from one state to a later one, between the reactants and the products, among the states that it calculated. In r²SCAN+rVV10 it's from intermediate 1 to the saddle.", "eV": {"r²SCAN+rVV10": 1.1, "CCSD(T) on a cluster": 1.4, "HSE06-D3(BJ)": 1.21, "rev-vdW-DF2": 0.96, "RPBE": 1.05, "ωB97M-V": 1.39}, "agreement": "The slab's 4 methods with dispersion span 0.43 eV, or 39% of r²SCAN+rVV10's value.", "zero_point_term_to_add_eV": {"r²SCAN+rVV10": 0.06}}, {"quantity": "adsorption energy", "definition": "The energy of intermediate 1 less that of the reactants apart. It's negative where the gas binds, before it reacts. Only places near the reacting sites were searched.", "eV": {"r²SCAN+rVV10": -0.05, "CCSD(T) on a cluster": 0.02, "HSE06-D3(BJ)": -0.02, "rev-vdW-DF2": -0.05, "RPBE": 0.05, "ωB97M-V": 0.05}, "agreement": "The slab's 4 methods with dispersion disagree on the sign, and span 0.10 eV. RPBE, without dispersion, has the opposite sign to r²SCAN+rVV10.", "zero_point_term_to_add_eV": {"r²SCAN+rVV10": 0.02}}, {"quantity": "reaction energy", "definition": "The energy of the products apart less that of the reactants apart. It's negative where the step releases energy. The surface after was relaxed from this path's end, and may not be in its lowest form.", "eV": {"r²SCAN+rVV10": -0.65, "CCSD(T) on a cluster": -0.55, "HSE06-D3(BJ)": -0.57, "rev-vdW-DF2": -0.78, "RPBE": -0.94, "ωB97M-V": -0.48}, "agreement": "The slab's 4 methods with dispersion agree on the sign, and span 0.30 eV, or 46% of r²SCAN+rVV10's value. RPBE, without dispersion, has the same sign as r²SCAN+rVV10.", "zero_point_term_to_add_eV": {"r²SCAN+rVV10": 0.2}}, {"quantity": "reaction energy before anything leaves", "definition": "The energy of the path's end less that of the reactants apart.", "eV": {"r²SCAN+rVV10": -0.84, "CCSD(T) on a cluster": -0.74, "HSE06-D3(BJ)": -0.77, "rev-vdW-DF2": -0.95, "RPBE": -0.82, "ωB97M-V": -0.67}, "agreement": "The slab's 4 methods with dispersion agree on the sign, and span 0.28 eV, or 33% of r²SCAN+rVV10's value. RPBE, without dispersion, has the same sign as r²SCAN+rVV10.", "zero_point_term_to_add_eV": {"r²SCAN+rVV10": 0.22}}, {"quantity": "desorption energy of what leaves", "definition": "The energy of the products apart less that of the path's end. It includes the surface's relaxation afterwards, and no barrier to it was searched for.", "eV": {"r²SCAN+rVV10": 0.18, "CCSD(T) on a cluster": 0.19, "HSE06-D3(BJ)": 0.2, "rev-vdW-DF2": 0.17, "RPBE": -0.12, "ωB97M-V": 0.19}, "agreement": "The slab's 4 methods with dispersion agree on the sign, and span 0.03 eV, or 17% of r²SCAN+rVV10's value. RPBE, without dispersion, has the opposite sign to r²SCAN+rVV10.", "zero_point_term_to_add_eV": {"r²SCAN+rVV10": -0.02}}], "rate_constants": {"about": "log₁₀ of rates in s⁻¹ over one saddle at one site, by harmonic transition-state theory. Each takes its method's energies, and r²SCAN+rVV10's quantum vibrations of the atoms that the zero-point terms cover, with those under 50 cm⁻¹ raised to that. The spread is that of the methods with dispersion. It isn't the whole error, since tunnelling, other paths, anharmonic motion and the other atoms' entropy are left out. None is given where a barrier is too low for the theory, or from a molecule that the method binds by under 3kT. They haven't been checked against measurements, and aren't rates of growth or etching.", "tables": [{"of": "From the gas over the saddle. It's for a free site and an ideal gas at 1 Torr, and holds while adsorbed molecules mostly desorb again. None is given where they would mostly fill the site.", "rates": [{"celsius": 100, "log10_per_second": {"r²SCAN+rVV10": -9.7, "CCSD(T) on a cluster": -14.4, "HSE06-D3(BJ)": -11.7, "rev-vdW-DF2": -7.8, "RPBE": -9.8, "ωB97M-V": -14.4}, "spread_in_decades": 6.6}, {"celsius": 200, "log10_per_second": {"r²SCAN+rVV10": -6.5, "CCSD(T) on a cluster": -10.3, "HSE06-D3(BJ)": -8.1, "rev-vdW-DF2": -5.0, "RPBE": -6.6, "ωB97M-V": -10.2}, "spread_in_decades": 5.3}, {"celsius": 300, "log10_per_second": {"r²SCAN+rVV10": -4.5, "CCSD(T) on a cluster": -7.5, "HSE06-D3(BJ)": -5.8, "rev-vdW-DF2": -3.2, "RPBE": -4.5, "ωB97M-V": -7.5}, "spread_in_decades": 4.3}, {"celsius": 400, "log10_per_second": {"r²SCAN+rVV10": -3.0, "CCSD(T) on a cluster": -5.6, "HSE06-D3(BJ)": -4.1, "rev-vdW-DF2": -2.0, "RPBE": -3.1, "ωB97M-V": -5.6}, "spread_in_decades": 3.6}]}, {"of": "Backwards from the path's end over the saddle. The molecule can desorb instead, so this doesn't rank gases by how readily they react.", "rates": [{"celsius": 100, "log10_per_second": {"r²SCAN+rVV10": -12.7, "CCSD(T) on a cluster": -16.1, "HSE06-D3(BJ)": -13.8, "rev-vdW-DF2": -12.3, "RPBE": null, "ωB97M-V": -15.1}, "spread_in_decades": 3.8}, {"celsius": 200, "log10_per_second": {"r²SCAN+rVV10": -7.8, "CCSD(T) on a cluster": -10.5, "HSE06-D3(BJ)": -8.7, "rev-vdW-DF2": -7.5, "RPBE": null, "ωB97M-V": -9.7}, "spread_in_decades": 3.0}, {"celsius": 300, "log10_per_second": {"r²SCAN+rVV10": -4.6, "CCSD(T) on a cluster": -6.8, "HSE06-D3(BJ)": -5.3, "rev-vdW-DF2": null, "RPBE": null, "ωB97M-V": -6.2}}, {"celsius": 400, "log10_per_second": {"r²SCAN+rVV10": null, "CCSD(T) on a cluster": null, "HSE06-D3(BJ)": -3.0, "rev-vdW-DF2": null, "RPBE": null, "ωB97M-V": null}}]}]}, "notes": ["Where two minima follow each other on the path, the saddle between them wasn't located. They can differ in conformation or in bonding.", "A separate search over sites and conformers found no product of this equation alone that lies more than 0.05 eV below this path's."], "states": {"about": "All of these are r²SCAN+rVV10's, unless a key names another method. An atom's number is its place in the cell, and a bonded neighbour is any atom within about 1.3 times the sum of the covalent radii, which at a saddle can be a mere contact. Energies count from the surface before the step, with any arriving gas far away. An imaginary wavenumber is from DFT's curvature along a direction that the optimiser's model gave, so its size is a lower limit. Stiff vibrations are the harmonic ones above 1300 cm⁻¹, of the atoms around the reacting bonds alone. Atoms' moments are Hirshfeld's. A slab's gap and edges are those of the whole thin slab at its k-points, surface states and underside included, so they aren't the material's own. Where a molecule has no bound empty level, its LUMO is a state of its box. The dipole is the whole cell's, and is positive where its positive end is on top.", "in_order": [{"state": "the surface before the step", "is": "a minimum", "lengths_Å": {"Si112–C117": 1.85}, "bonded_neighbours_Å": {"Si112": "O105 1.64, N122 1.76, C113 1.85, C117 1.85", "C117": "H119 1.09, H118 1.09, H120 1.09, Si112 1.85"}, "bader_charges_e": {"Si112": 3.11, "C117": -0.76}, "gap_eV": {"r²SCAN+rVV10": 5.12, "HSE06-D3(BJ)": 5.95}, "band_edges_from_the_vacuum_eV": {"r²SCAN+rVV10": {"highest_filled": -6.12, "lowest_empty": -1.0}, "HSE06-D3(BJ)": {"highest_filled": -6.81, "lowest_empty": -0.86}}, "dipole_e_Å": 0.48}, {"state": "the arriving gas", "is": "an atom of H", "bonded_neighbours_Å": {"H130": "none"}, "bader_charges_e": {"H130": 0.0}, "moments_muB": {"molecule": 1.0, "H130": 1.0}}, {"state": "the path's start", "is": "a minimum", "energy_eV": -0.02, "lengths_Å": {"H130–C117": 3.28, "Si112–C117": 1.85}}, {"state": "intermediate 1", "is": "a minimum", "energy_eV": -0.05, "lengths_Å": {"H130–C117": 3.38, "Si112–C117": 1.85}, "bonded_neighbours_Å": {"Si112": "O105 1.64, N122 1.76, C113 1.85, C117 1.85", "C117": "H118 1.09, H120 1.09, H119 1.09, Si112 1.85", "H130": "none"}, "bader_charges_e": {"Si112": 3.11, "C117": -0.76, "H130": 0.01}, "moments_muB": {"cell": 1.0, "H130": 0.9}, "gap_eV": {"r²SCAN+rVV10": 3.66, "HSE06-D3(BJ)": 5.49}, "dipole_e_Å": 0.47}, {"state": "the saddle", "is": "a saddle", "energy_eV": 1.05, "lengths_Å": {"H130–C117": 1.45, "Si112–C117": 2.18}, "angles_deg": {"Si112–C117–H130": 172}, "imaginary_wavenumber_per_cm": 1211, "bonded_neighbours_Å": {"Si112": "O105 1.64, N122 1.77, C113 1.86, C117 2.18", "C117": "H120 1.08, H118 1.08, H119 1.09, Si112 2.18", "H130": "none"}, "bader_charges_e": {"Si112": 2.63, "C117": -0.36, "H130": -0.09}, "moments_muB": {"cell": 1.0, "H130": 0.43, "Si112": 0.26}, "gap_eV": {"r²SCAN+rVV10": 2.09, "HSE06-D3(BJ)": 2.42}, "dipole_e_Å": 0.36}, {"state": "intermediate 2", "is": "a minimum", "energy_eV": -0.76, "lengths_Å": {"H130–C117": 1.09, "Si112–C117": 3.91}, "bonded_neighbours_Å": {"Si112": "O105 1.65, N122 1.76, C113 1.86", "C117": "H130 1.09, H120 1.09, H119 1.09, H118 1.09", "H130": "C117 1.09"}, "bader_charges_e": {"Si112": 2.34, "C117": 0.01, "H130": 0.0}, "moments_muB": {"cell": 1.0, "Si112": 0.65}, "gap_eV": {"r²SCAN+rVV10": 2.41, "HSE06-D3(BJ)": 2.91}, "dipole_e_Å": 0.33}, {"state": "the path's end", "is": "a minimum", "energy_eV": -0.84, "lengths_Å": {"H130–C117": 1.09, "Si112–C117": 4.17}, "bonded_neighbours_Å": {"Si112": "O105 1.64, N122 1.76, C113 1.87", "C117": "H118 1.09, H119 1.09, H130 1.09, H120 1.09", "H130": "C117 1.09"}, "bader_charges_e": {"Si112": 2.33, "C117": 0.0, "H130": -0.01}, "moments_muB": {"cell": 1.0, "Si112": 0.67}, "gap_eV": {"r²SCAN+rVV10": 2.39, "HSE06-D3(BJ)": 2.92}, "dipole_e_Å": 0.32}, {"state": "the surface after the step", "is": "a minimum", "stiff_vibrations_per_cm": [1438, 1452, 3018, 3096, 3116], "bonded_neighbours_Å": {"Si112": "O105 1.64, N122 1.76, C113 1.86"}, "bader_charges_e": {"Si112": 2.33}, "moments_muB": {"cell": 1.0, "Si112": 0.68}, "gap_eV": {"r²SCAN+rVV10": 2.39, "HSE06-D3(BJ)": 2.93}, "band_edges_from_the_vacuum_eV": {"r²SCAN+rVV10": {"highest_filled": -4.73, "lowest_empty": -2.34}, "HSE06-D3(BJ)": {"highest_filled": -5.17, "lowest_empty": -2.24}}, "dipole_e_Å": 0.32}, {"state": "the leaving gas", "is": "a molecule of CH₄", "lengths_Å": {"H130–C117": 1.09}, "bonded_neighbours_Å": {"C117": "H120 1.09, H130 1.09, H119 1.09, H118 1.09", "H130": "C117 1.09"}, "bader_charges_e": {"C117": 0.02, "H130": -0.01}, "homo_lumo_gap_eV": {"r²SCAN+rVV10": 9.74, "HSE06-D3(BJ)": 10.18}}]}, "structures": {"about": "Positions in Å of the reacting groups and the atoms that hold them, with the vacuum along +z. The slab is periodic in its plane, so two bonded atoms may be printed a cell apart. The minima and saddles are r²SCAN+rVV10's.", "the path's start": "O105 4.87 11.59 14.20; Si112 4.32 11.89 15.71; C113 4.08 13.71 15.95; C117 5.54 11.16 16.90; H118 6.50 11.68 16.83; H119 5.73 10.11 16.67; H120 5.19 11.22 17.93; N122 2.76 11.08 15.82; H130 7.75 10.17 19.12", "the saddle": "O105 4.85 11.56 14.17; Si112 4.34 11.79 15.71; C113 4.14 13.62 16.02; C117 5.81 10.55 16.75; H118 6.62 11.23 16.53; H119 5.55 9.77 16.04; H120 5.35 10.57 17.73; N122 2.76 11.00 15.82; H130 6.79 9.61 17.26", "the path's end": "O105 4.87 11.59 14.21; Si112 4.33 11.94 15.72; C113 4.07 13.78 15.89; C117 8.49 11.79 15.38; H118 8.05 11.99 14.41; H119 8.19 10.81 15.72; H120 8.15 12.55 16.09; N122 2.79 11.09 15.87; H130 9.57 11.83 15.30"}, "run_times": ["search for the lowest product with the learned potential PET-MAD and D3(BJ), 2 runs (130 to 139 atoms): 748 to 815 s each on 16 vCPUs (AMD EPYC, Intel Xeon).", "first guesses at the step's saddles with the learned potential PET-MAD and D3(BJ) (139 atoms): 473 s on 16 vCPUs (AMD EPYC).", "relaxations with a learned potential, and not DFT (129 atoms): 60 s on one shared H100.", "checks of the proposed structures with the learned potential PET-MAD and D3(BJ) (139 atoms): 62 s on 8 vCPUs (AMD EPYC).", "r²SCAN+rVV10 relaxation in our DFT code, with the learned potential PET-MAD choosing the steps, 12 runs (112 to 130 atoms): 32 to 1,652 s each on 16 vCPUs (AMD EPYC, Intel Xeon).", "r²SCAN+rVV10 single point in our DFT code, with a search for lower electronic states, 17 runs (112 to 130 atoms): 43 to 387 s each on 16 vCPUs (AMD EPYC, Intel Xeon).", "r²SCAN+rVV10 relaxation of a molecule in our DFT code, with the learned potential PET-MAD choosing the steps, 4 runs (1 to 27 atoms): 20 to 38 s each on 8 vCPUs (AMD EPYC).", "r²SCAN+rVV10 single point of a molecule in our DFT code, with a search for lower electronic states, 4 runs (1 to 27 atoms): 26 to 40 s each on 8 vCPUs (AMD EPYC).", "search for the step's paths with the learned potential PET-MAD and D3(BJ) (130 atoms): 5,509 s on 16 vCPUs (AMD EPYC).", "r²SCAN+rVV10 search for saddles and their ends in our DFT code, with the learned potential PET-MAD choosing the steps (130 atoms): 5,672 s on 16 vCPUs (AMD EPYC).", "rev-vdW-DF2 single point of a molecule in our DFT code, with a search for lower electronic states, 2 runs (1 to 5 atoms): 17 to 19 s each on 8 vCPUs (AMD EPYC).", "RPBE single point of a molecule in our DFT code, with a search for lower electronic states, 2 runs (1 to 5 atoms): 10 to 11 s each on 8 vCPUs (AMD EPYC).", "HSE06-D3(BJ) single point of a molecule in our DFT code, with a search for lower electronic states, 2 runs (1 to 5 atoms): 9 to 20 s each on 8 vCPUs (AMD EPYC).", "ωB97M-V single point of a molecule in our DFT code, with a search for lower electronic states, 2 runs (1 to 5 atoms): 31 to 54 s each on 8 vCPUs (AMD EPYC).", "rev-vdW-DF2 single point in our DFT code, with a search for lower electronic states (129 atoms): 44 s on 16 vCPUs (AMD EPYC).", "RPBE single point in our DFT code, with a search for lower electronic states (129 atoms): 42 s on 16 vCPUs (AMD EPYC).", "HSE06-D3(BJ) single point in our DFT code, with a search for lower electronic states (129 atoms): 18 s on one H200.", "ωB97M-V single point in our DFT code, with a search for lower electronic states (129 atoms): 28 s on one H200.", "rev-vdW-DF2 single points on 5 structures in our DFT code, with a search for lower electronic states (130 atoms): 406 s on 16 vCPUs (AMD EPYC).", "RPBE single points on 5 structures in our DFT code, with a search for lower electronic states (130 atoms): 413 s on 16 vCPUs (Intel Xeon).", "HSE06-D3(BJ) single points on 5 structures in our DFT code, with a search for lower electronic states (130 atoms): 76 s on one H200.", "ωB97M-V single points on 5 structures in our DFT code, with a search for lower electronic states (130 atoms): 139 s on one H200.", "r²SCAN+rVV10 force constants by finite differences in our DFT code, 6 runs (125 to 130 atoms): 677 to 2,835 s each on 16 vCPUs (AMD EPYC, Intel Xeon).", "r²SCAN+rVV10 force constants by finite differences in our DFT code, 2 runs (1 to 5 atoms): 34 to 102 s each on 8 vCPUs (AMD EPYC).", "single points of a molecule or a capped cluster in HSE06-D3(BJ), ωB97M-V, r²SCAN+rVV10, in a triple-zeta basis, in our DFT code, 8 runs (1 to 15 atoms): 3 to 15 s each on 8 vCPUs (AMD EPYC).", "CCSD(T) of a molecule or a capped cluster in a triple-zeta basis, with MP2 in a quadruple-zeta one, in our DFT code, 8 runs (1 to 15 atoms): 2 to 122 s each on 8 vCPUs (AMD EPYC)."]}